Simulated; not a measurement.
{"formula": "Cs2PtO2", "space_group": "I4/mmm", "property": "magnetocrystalline anisotropy and orbital moments", "method": {"name": "r²SCAN with spin–orbit coupling, in the projected form, by second variation, and then self-consistently, without the spins' canting", "program": "dft", "known_error": "Our tests hardly cover such a crystal, and so don't give its error. r²SCAN has no unique form for spins that can tilt. On 60 random magnets with small cells, in the DFT code but with older PAW data and coarser k-meshes, the spin–orbit part in its multicollinear form, which we trust less, differed from the projected form's by a median of 21%, and had the other sign for 6."}, "notes": ["In the calculated order, spins are opposed in half of the Pt–Pt pairs at 4.41 Å and in all at 6.24 Å. The real crystal's pattern can be another.", "With 4d and 5d ions we have set three insulators against measurements, whose sizes are uncertain by a factor of two or three. For SrRu₂O₆ and NaOsO₃ r²SCAN gave the measured easy axis, but a smaller size, by up to about five times, or fifteen with canting left out. For (NH₄)₂ReF₆, with rubidium standing in for its ammonium, it gave about twice the size that a powder's susceptibility suggests, and the other sign.", "The anisotropy is for 0 K, and includes the dipolar energy. We haven't tested the orbital moments against measurements.", "The remaining notes are on the crystal's structure and ground state.", "Without a U, the gap in r²SCAN+rVV10 of a compound with moments on an open d shell can be several times too narrow.", "With spin–orbit coupling a gap in r²SCAN+rVV10 is usually too narrow, so it needn't be nearer the real one than the gap without.", "The magnetic orders were compared without spin–orbit coupling, which is strong on Pt, and can change which is lowest.", "r²SCAN+rVV10 can choose the wrong magnetic order, or give one to a crystal that really has none."], "caution": "Some of these results are doubtful; see the notes after them.", "structure": {"cell": {"a": 4.414, "c": 13.782}, "sites": [["Cs", "4e", 0, 0, 0.3524], ["Pt", "2a", 0, 0, 0], ["O", "4e", 0, 0, 0.1336]], "relaxed_in": "r²SCAN+rVV10", "starting_structure": "a calculated one, made by putting other elements into a structure from the Materials Project or the Crystallography Open Database and relaxing it with the learned potential PET-OMat"}, "values": {"anisotropy_constant_MJ_per_m3": -50.2, "anisotropy_energy_meV_per_magnetic_atom": -42, "easy_plane_at_right_angles_to": "c", "direction_is_clear_of_the_known_error": null, "orbital_moments_μB": {"spins along c": {"Pt": 0.087, "O": -0.026}, "spins along b": {"Pt": 0.248, "O": 0.017}}}, "ground_state": {"method": "r²SCAN+rVV10", "program": "dft", "energy_above_hull_meV_per_atom": 0, "magnetic_order": "antiferromagnetic"}, "notes_on_the_results": {"notes": ["Its anisotropy is larger than any that has been measured without f electrons, so it is probably much too high.", "These values may be far off, even in sign, since it is an insulator whose Pt has 4 of one spin's d orbitals, and 2 of the other's, over 80% full.", "Spin–orbit coupling is added to the collinear state by second variation, and then self-consistently. In r²SCAN the spin moments within atomic spheres are Pt ±0.69, O ±0.44 μB. The magnetic atoms are taken to be those of Pt. Without spin–orbit coupling, and on a rough k-mesh, the gap is about 1.6 eV. With the coupling, the narrowest in the self-consistent runs is 1.27 eV.", "The spins come out lying in the plane at right angles to c. Along c they cost 42.07 meV per magnetic atom more, so K = −50.21 MJ/m³. Within the plane, b is easier than a by 0.32 meV per magnetic atom. The order has less symmetry than the crystal, and this is for the domain whose spins are reversed by the shortest step along b and kept by that along a.", "In meV per magnetic atom, the energy along b less that along c is made of −41.74 from spin–orbit coupling in second variation, −0.35 from making it self-consistent and +0.03 from the dipolar fields between the atoms (without a sample's shape). Half the change in each element's spin–orbit energy is Cs +0.53, Pt −41.13, O −1.12. That splits what two elements cause together equally between them, and would add up to the first part if second order were exact.", "Orbital moments are means over a site's atoms, projected on orthogonalised (Löwdin) atomic orbitals, in second variation, and positive where parallel to the atom's spin.", "The dipolar part is summed over the spin density of the run without spin–orbit coupling. It leaves out each atom's field on itself, taking an atom to be all the points that lie nearest to it. With touching spheres as the atoms, it would be +0.02 meV per magnetic atom, in place of +0.03.", "In its projected form, r²SCAN sees the spin density only along the direction that is being tested, so a tilt of the spins away from that direction has no exchange field. Symmetry lets the spins cant when they lie along some of these directions. The projected form leaves out the energy of that canting, which can exceed the whole anisotropy, and reverse its sign. Second variation in the multicollinear form, which includes canting but can also give an ion a false anisotropy, above all one of spin ½, would make the whole energy along b less that along c −32.37 meV per magnetic atom, in place of −42.07.", "The finest k-mesh has 288 points, with a smearing of 0.05 eV. The directions are compared by their free energies at that smearing. The PAW data and the cutoff, of 627 eV, are the defaults of the DFT code."]}, "run_times": {"this_property": ["r²SCAN single point (10 atoms, 36 k-points, spin-polarised): 10 s on 8 vCPUs (Intel Xeon).", "NumPy and SciPy, dipolar sum over the spin density: 5 s on 8 vCPUs (Intel Xeon).", "r²SCAN single point with force-theorem magnetic anisotropy, continued from the converged state, 2 runs (10 atoms, 36 k-points, spin-polarised): 32 s and 1.7 min (288-point k-mesh for the non-self-consistent bands) on 8 vCPUs (Intel Xeon).", "r²SCAN+SOC single point, 4 runs (10 atoms, 288 k-points, non-collinear): 2.2 to 3.1 min each on 8 vCPUs (Intel Xeon), summing to 11 min.", "r²SCAN single point with force-theorem magnetic anisotropy (10 atoms, 36 k-points, 288-point k-mesh for the non-self-consistent bands, spin-polarised): 2.6 min on 8 vCPUs (Intel Xeon).", "Together these used 2.2 vCPU-hours."]}}